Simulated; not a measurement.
{"formula": "PtAu3Sn6", "space_group": "P2_1/c", "property": "Mössbauer parameters", "of": {"nucleus": "197Au"}, "method": {"name": "r²SCAN", "program": "dft", "known_error": "Those of linear gold(I) were 11 to 38% too small, and those of square-planar gold(III) up to 1.9 mm/s off, most of all where the measured one is near zero."}, "notes": ["Spin–orbit coupling is left out, which can move the gradients at and beside Pt, Au and Sn. In our tests it moved some heavy elements' by next to nothing, and Bi's in Bi₂Se₃ by over half.", "The line was fitted to shifts from −1.47 to +2.45 mm/s, so one outside that range may be further off."], "caution": "Some of these results are doubtful; see the notes after them.", "values": {"sites": {"Au1": {"isomer_shift_mm_per_s": null, "quadrupole_splitting_mm_per_s": 1.37, "Vzz_1e21_V_per_m2": 12.7, "asymmetry": 0.29, "Vzz_axis": "at 71° to its shortest bond (to Sn)"}, "Au2": {"isomer_shift_mm_per_s": null, "quadrupole_splitting_mm_per_s": 2.09, "Vzz_1e21_V_per_m2": 18.0, "asymmetry": 0.79, "Vzz_axis": "at 89° to its shortest bond (to Sn)"}}}, "structure": {"cell": {"a": 7.196, "b": 6.65, "c": 12.148, "beta": 125.1}, "sites": [["Pt", "2a", 0, 0, 0], ["Au", "2d", 0.5, 0, 0.5], ["Au", "4e", 0.2301, 0.1453, 0.752], ["Sn", "4e", 0.0819, 0.1683, 0.411], ["Sn", "4e", 0.2144, 0.6708, 0.4012], ["Sn", "4e", 0.4054, 0.5152, 0.7411]], "relaxed_in": "r²SCAN", "starting_structure": "a calculated one from the Alexandria database"}, "ground_state": {"method": "r²SCAN", "program": "dft", "energy_above_hull_meV_per_atom": 54, "magnetic_order": "none"}, "notes_on_the_results": {"notes": ["The parameters are for atoms at rest. Velocities are for the γ ray of 77.3 keV. The splitting has the sign of eQVzz, for the ground level's tabulated quadrupole moment Q of +547 mb (Stone, IAEA, INDC(NDS)-0833, 2021). A site's number counts its element's sites in the structure's order.", "At Au1 the isomer shift comes out as +3.20 mm/s.", "At Au1, a coarser mesh of k-points changes the quadrupole splitting by 0.07 mm/s.", "At Au2 the isomer shift comes out as +3.42 mm/s.", "By Löwdin's projections in the DFT code, Au1's d orbitals hold 9.57 electrons, and dxy + dx²−y² − (dxz + dyz)/2 − dz² is −0.04, with z along the axis of Vzz; Au2's d orbitals hold 9.61 electrons, and dxy + dx²−y² − (dxz + dyz)/2 − dz² is −0.08, with z along the axis of Vzz. These counts move charge from anions to cations, so they compare only between sites with like neighbours, and to about 0.03 electron. A positive imbalance makes Vzz more positive, but uneven p orbitals, which aren't counted, often outweigh it.", "The isomer shift is against a source in Pt, from the density at the nucleus by a straight line that is fitted to the measured shifts of 12 sites. It misses those by nearly a fifth of their range, so the shift isn't given as a value."]}, "run_times": {"this_property": ["r²SCAN single point with electric field gradients (20 atoms, 420 k-points): 1.8 min on 16 vCPUs (Intel Xeon).", "r²SCAN single point with electric field gradients on a coarser k-mesh as a check (20 atoms, 200 k-points): 82 s on 16 vCPUs (Intel Xeon).", "r²SCAN single point (20 atoms, 200 k-points): 54 s on 16 vCPUs (Intel Xeon).", "Together these used 65 vCPU-minutes."]}}